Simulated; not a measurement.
{"subject": "InAs with C on 1.56% of the In sites (2.8×10²⁰ cm⁻³)", "series": ["Dopants on 1.56% of the In sites of InAs (2.8×10²⁰ cm⁻³)", "C on In in InAs"], "host": {"name": "InAs", "space_group": "F-43m", "conventional_vectors_ang": {"a": [6.082, 0.0, 0.0], "b": [0.0, 6.082, 0.0], "c": [0.0, 0.0, 6.082]}, "about": "Its lattice was relaxed beforehand in our DFT code, with r²SCAN+rVV10.", "conduction_edge_at": "Γ", "valence_edge_at": "Γ"}, "cell": {"about": "One neutral dopant in a periodic cell with the undoped lattice, so the dopants form an ordered array, all of them substitutional, with no pairs, clusters or compensating defects. It doesn't show whether so much can be dissolved, or how much of it would be active in a real sample. In particular, one neutral dopant can't form a negative DX centre by taking another's electron.", "formula": "In63As64C", "nearest_dopants_apart_ang": 17.2, "vectors_ang": [[0.0, 12.165, 12.165], [12.165, 0.0, 12.165], [12.165, 12.165, 0.0]]}, "structure": {"method": "r²SCAN in VASP 6.6.1 (our patched build), on a k-mesh of 3×3×3, through Γ, with our own optimiser. PBEsol first relaxed 6 starts with no symmetry in a cell of 64 atoms: the dopant on its site, with its neighbours moved out or in, with a bond broken in either of two ways, and shaken. r²SCAN then relaxed the lowest few there, each with the symmetry that it nearly had, and the best once more with no symmetry and a bond stretched. The lowest, and up to three others that might be lower at this concentration, were then relaxed in this cell. A form with less symmetry is taken only if it's lower by about 0.03 eV. In r²SCAN, a dopant whose valence differs from the replaced atom's began with a moment, and unless one is given lost it, or was lower without it. A hybrid's own relaxation, which wasn't run, might trap a carrier that this leaves free.", "site": "In site, beside 4 As", "point_group": "-43m", "keeps_the_site's_symmetry": true, "dopant's_move_ang": 0.0, "bonds_ang": ["As 2.145", "As 2.145", "As 2.145", "As 2.145"], "the_replaced_atom's_bonds_ang": ["As 2.634", "As 2.634", "As 2.634", "As 2.634"], "atoms_near_the_dopant_ang": ["C 0.000 0.000 0.000", "As 1.238 -1.238 -1.238", "As -1.238 1.238 -1.238", "As -1.238 -1.238 1.238", "As 1.238 1.238 1.238", "In 2.949 2.949 -0.017", "In -2.948 -2.948 -0.017", "In 2.949 -0.017 2.949", "In 0.017 -2.948 2.948", "In -2.948 -0.017 -2.948", "In 0.017 2.948 -2.948", "In -0.017 2.949 2.949", "In -2.948 0.017 2.948", "In -2.948 2.949 0.017", "In -0.017 -2.948 -2.948", "In 2.948 0.017 -2.948", "In 2.949 -2.948 0.017"]}, "lattice_strain": {"method": "r²SCAN in VASP 6.6.1 (our patched build): the doped cell's stress, less the undoped cell's and corrected for the plane waves' cutoff and the forces left on its atoms, over the host's stiffness. This is the strain that would free the cell, to first order, averaged over the dopant's orientations. It includes the free carriers' own effect. The bands below are at the undoped lattice, and the gap's further change is the undoped host's under this strain, in r²SCAN.", "known_error": "Against measured lattices, for 17 dopants in Si, Ge, diamond, GaAs, GaSb and two oxides, the median error in the strain over the dopants' density was 0.25 Å³, or 9%, with every sign right, which passed our check. In those oxides, Nb's in SrTiO₃ was 1% too large, and Sn's in In₂O₃ 37% too small. It has no layered host.", "mean_linear_strain_percent": -0.293, "linear_strain_over_the_dopants'_density_ang3": -10.56, "gap's_further_change_eV": 0.048}, "bands": {"method": "Each method is a self-consistent run in VASP 6.6.1 (our patched build) on the structure above, with a Gaussian smearing of 0.08 eV and no spin–orbit coupling. Our own script unfolds its orbitals by projecting them on the host's Bloch states. A doped cell's band edge is where most of the weight of the host's edge state has gone, so the dopant's own states may lie in the gap beyond it. Where the dopant splits degenerate states, an edge or valley is the mean of those that fold onto one k-point of the cell. Changes are from the same cell with no dopant, and an edge's own shift is against the mean potential at the cores of the host's atoms beyond the dopant's neighbours. A share on an atom is that of the weight within all the atoms' spheres. Carriers count as free where over half of their orbital (or 35%, if that gives a whole number of them) lies on the host's few states nearest the edge, or nearly all on its nearest dozen, and the edge itself holds some. Two filled orbitals that share one such state evenly count as one. The plane waves reach 430 eV, with the PAW files As_GW, C_GW and In_d_GW.", "known_error": "Which of a dopant's carriers are bound, and its own levels, weren't checked against measurements, and one dopant in a cell can't be a mixture of charge states. Mo on 6.25% of In₂O₃'s In sites has no free electrons here in HSE06, though measured Mo-doped films have 2 to 5×10²⁰ cm⁻³. In our tests on F in ZnO and Al in Si, a cutoff of 620 eV with finer grids moved the meta-GGAs' change of gap, Fermi level and mass by at most 1%. For Al in 54 atoms of Si, a finer k-mesh moved HSE06's by 3%, 1% and under 1%. The array's shape matters. For 147 dopants in two shapes of cell, scaled to one concentration, r²SCAN's change of gap differed by a median of 0.012 eV (28% of it), and for one in ten by over 0.04 eV, or more than its own size. ", "r²SCAN, a meta-GGA": {"k_mesh": "3×3×3, through Γ", "spin": "It was run without spin.", "outcome": "The dopant mixes so strongly with the host's conduction band that its electrons are neither clearly free nor clearly bound, so they are given no number, Fermi level or mass.", "conduction_edge": {"note": "It isn't well defined, since the dopant spreads its weight over levels that lie well apart.", "split_between": [{"shift_eV": -0.284, "weight_percent": 70}, {"shift_eV": 0.554, "weight_percent": 27}]}, "valence_edge": {"shift_eV": -0.012, "weight_kept_percent": 97, "on_the_dopant_percent": 0.1}}, "TASK, a meta-GGA made for band gaps": {"k_mesh": "3×3×3, through Γ", "spin": "It was run without spin.", "outcome": "The dopant mixes so strongly with the host's conduction band that its electrons are neither clearly free nor clearly bound, so they are given no number, Fermi level or mass.", "conduction_edge": {"note": "It isn't well defined, since the dopant spreads its weight over levels that lie well apart.", "split_between": [{"shift_eV": -0.398, "weight_percent": 60}, {"shift_eV": 0.476, "weight_percent": 37}]}, "valence_edge": {"shift_eV": -0.01, "weight_kept_percent": 97, "on_the_dopant_percent": 0.1}, "conduction_band_at_the_level_that_one_electron_for_each_dopant_would_reach": {"slope_over_the_undoped_band's": 0.89, "at_each_pair_of_k_points": [0.96, 0.97, 0.89, 0.84], "with_only_the_seven_nearest_put_down_to_the_array": 0.88, "with_the_array's_own_slowing": 0.83, "weight_kept_percent": 77, "on_the_dopant_percent": 2.1, "mostly_in_its_shell": "p", "on_the_replaced_atom_when_undoped_percent": 0.9}}, "LAK, a meta-GGA made for gaps and bonding": {"k_mesh": "3×3×3, through Γ", "spin": "It was run without spin.", "outcome": "The dopant mixes so strongly with the host's conduction band that its electrons are neither clearly free nor clearly bound, so they are given no number, Fermi level or mass.", "conduction_edge": {"note": "It isn't well defined, since the dopant spreads its weight over levels that lie well apart.", "split_between": [{"shift_eV": -0.358, "weight_percent": 59}, {"shift_eV": 0.425, "weight_percent": 38}]}, "valence_edge": {"shift_eV": -0.009, "weight_kept_percent": 97, "on_the_dopant_percent": 0.2}, "conduction_band_at_the_level_that_one_electron_for_each_dopant_would_reach": {"slope_over_the_undoped_band's": 0.91, "at_each_pair_of_k_points": [0.95, 0.96, 0.91, 0.87], "with_only_the_seven_nearest_put_down_to_the_array": 0.9, "with_the_array's_own_slowing": 0.84, "weight_kept_percent": 77, "on_the_dopant_percent": 2.0, "mostly_in_its_shell": "p", "on_the_replaced_atom_when_undoped_percent": 0.9}}, "no_result": {"HSE06": "It wasn't run in this cell."}}, "run_times": ["PBEsol relaxation of a doped cell in VASP, 6 runs (64 atoms): 165 to 714 s each on 16 vCPUs (AMD EPYC, Intel Xeon).", "r²SCAN relaxation of a doped cell in VASP, 5 runs (64 to 128 atoms): 1,460 to 6,212 s each on 32 vCPUs (AMD EPYC).", "r²SCAN bands of the doped cell in VASP (128 atoms): 5,134 s on 32 vCPUs (AMD EPYC).", "r²SCAN bands of the undoped cell in VASP (128 atoms): 5,104 s on 32 vCPUs (AMD EPYC).", "TASK bands of the doped cell in VASP (128 atoms): 8,436 s on 32 vCPUs (Intel Xeon).", "TASK bands of the undoped cell in VASP (128 atoms): 7,085 s on 32 vCPUs (AMD EPYC).", "LAK bands of the doped cell in VASP (128 atoms): 6,089 s on 32 vCPUs (AMD EPYC).", "LAK bands of the undoped cell in VASP (128 atoms): 8,832 s on 32 vCPUs (AMD EPYC).", "r²SCAN stress of the doped cell in VASP (128 atoms): 9,195 s on 32 vCPUs (AMD EPYC).", "r²SCAN stress of the undoped cell in VASP (128 atoms): 8,102 s on 32 vCPUs (AMD EPYC)."]}